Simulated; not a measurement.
{"formula": "Cs2RbNbTe4", "space_group": "I-42m", "property": "relaxed structure and formation energy", "method": {"name": "r²SCAN+rVV10", "program": "dft"}, "notes": ["A learned potential took the relaxation's first steps, and DFT finished it. No distortion of lower symmetry was looked for, except any that an order of spins or orbitals brings, so the crystal may be unstable against one.", "The values with spin–orbit coupling rest on a further run, with no atom moved. All the others leave it out.", "The hull is built from a list of measured and predicted phases of these elements, in the same method. Most of those were relaxed by a learned potential and then loosely by DFT, which in a few left the potential's cell as it was.", "In our tests the cohesive energies of 22 transition metals missed by 0.4 eV per atom on average, and a compound carries its elements' errors in proportion.", "The formation energy is relative to bcc Cs, bcc Rb, bcc Nb and trigonal Te.", "Our list of phases has no other structure of this formula, so none was compared.", "The gap in r²SCAN+rVV10 is typically 20 to 30% too narrow, by our tests.", "With spin–orbit coupling a gap in r²SCAN+rVV10 is usually too narrow, so it needn't be nearer the real one than the gap without."], "caution": "Some of these results are doubtful; see the notes after them.", "values": {"formation_energy_eV_per_atom": -0.98, "energy_above_hull_meV_per_atom": 55, "cohesive_energy_eV_per_atom": 3.38, "band_gap_eV": 1.42, "gap_is_direct": true, "least_direct_gap_eV": 1.42, "density_g_per_cm3": 4.4, "volume_Å3_per_atom": 45.03, "magnetic_order": "none", "formation_energy_with_spin_orbit_eV_per_atom": -0.976, "band_gap_with_spin_orbit_eV": 1.28, "least_direct_gap_with_spin_orbit_eV": 1.28, "dimensions_of_bonding": 3, "is_polar": false, "nearest_neighbours_Å": {"Nb–Te": 2.63, "Rb–Te": 3.56, "Cs–Te": 3.71}, "neighbours": {"Cs": "8 Te (4 at 3.71 and 4 at 4.42 Å) and 2 Cs at 4.35 Å [CsTe₈ triangular dodecahedron]", "Rb": "4 Te at 3.56 Å [RbTe₄, with angles of 74 and 129°]", "Nb": "4 Te at 2.63 Å [NbTe₄ tetrahedron]", "Te": "1 Nb at 2.63 Å, 1 Rb at 3.56 Å and 4 Cs (2 at 3.71 and 2 at 4.42 Å)"}, "lowest_mixture_of_other_formulas": [{"formula": "Cs3NbTe4", "space_group": "Pnma", "share_of_atoms": 0.667, "formation_energy_eV_per_atom": -1.056, "structure_is_by_analogy": true}, {"formula": "Rb3NbTe4", "space_group": "Pnma", "share_of_atoms": 0.333, "formation_energy_eV_per_atom": -0.991, "structure_is_by_analogy": true}], "energy_above_that_mixture_meV_per_atom": 55}, "structure": {"cell": {"a": 9.099, "c": 8.702}, "sites": [["Cs", "4c", 0, 0.5, 0], ["Rb", "2a", 0, 0, 0], ["Nb", "2b", 0, 0, 0.5], ["Te", "8i", 0.1669, 0.1669, 0.3256]], "relaxed_in": "r²SCAN+rVV10", "before_relaxation": {"source": "a calculated one from the Open Quantum Materials Database", "space_group": "I-42m", "cell": {"a": 9.301, "c": 8.925}, "sites": [["Cs", "4c", 0, 0.5, 0], ["Rb", "2a", 0, 0, 0], ["Nb", "2b", 0, 0, 0.5], ["Te", "8i", 0.1643, 0.1643, 0.33]]}}, "notes_on_the_results": {"notes": ["In a separate calculation of its elastic constants at 0 K, a strain lowered the structure's energy, so it came out mechanically unstable. These values are for it undistorted.", "The relaxed crystal is itself among the listed phases, one from OQMD.", "No moments survive from a start with parallel spins.", "The band gap is direct, at the zone-boundary point k = (1, 0, 0). Here k is in the reciprocal axes of the conventional cell."], "on_the_method": {"known_error": "On compounds with a large volume per atom in our tests, it missed measured formation enthalpies by 0.06 eV per atom and volumes by 1.7% on average. Its competing phases and elements may have used any of our builds. Put on one zero, their energies agreed within 0.13 meV per atom in nine of ten, but about one magnetic run in fifty ended in another state."}}, "run_times": {"relaxation_and_ground_state": ["The learned potential PET-MAD, first guess at the structure, which DFT may not use (8 atoms): 12 s on 4 vCPUs (AMD EPYC).", "r²SCAN+rVV10 single point, 2 runs (8 atoms, 3×3×3 k-mesh): 5 s and 8 s (spin-polarised) on 4 vCPUs (AMD EPYC).", "r²SCAN+rVV10 relaxation (8 atoms, 3×3×3 k-mesh, 6 steps): 20 s on 4 vCPUs (AMD EPYC).", "r²SCAN+rVV10 relaxation (8 atoms, 5×5×5 k-mesh, 2 steps): 12 s on 16 vCPUs (AMD EPYC).", "r²SCAN+rVV10 single point with band energies, 2 runs (8 atoms, 3×3×3 k-mesh): 8 s (bands at 3 k-points) and 19 s (bands at 38 k-points) on 4 vCPUs (AMD EPYC).", "r²SCAN+rVV10+SOC single point with band energies, 2 runs (8 atoms, 3×3×3 k-mesh): 10 s (bands at 7 k-points) and 10 s (with a search for the band edges over many further k-points) on 16 vCPUs (AMD EPYC).", "Together these used 13 vCPU-minutes."]}}